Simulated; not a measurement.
{"material": "Ca₂In on AlN(000-1)", "family": "contacts to nitride semiconductors", "design": {"semiconductor": "AlN", "face": "(000-1)", "contact": "Ca2In"}, "name": "Ca₂In on AlN(000-1)", "semiconductor": "AlN", "semiconductor_face": "(000-1)", "contact": "Ca2In", "contact_structure": "relaxed from COD 7222694", "contact_space_group": "Pnma", "spin": "none, so any magnetic order is left out", "terminating_element": null, "segregated_element": null, "method": "Periodic cells of alternating semiconductor and contact, each with two interfaces and its own orientation of the contact, which takes the strain. The learned potential PET-MAD chose each cell's endings and arrangement. Our DFT code then relaxed all but the semiconductor's middle in r²SCAN (PAW, 480 eV). A barrier joins r²SCAN's Fermi level to the bulk's HSE06 band edges through the electrostatic potential in that middle, with spin–orbit coupling in the valence edge. It is the named face's, and the interface energy is the mean of that face's and the opposite one's. The interface energy is against the bulk semiconductor and the strained contact, whose strain energy is the learned potential's, at the chemical potentials given, which are in the middle of any range that is left free, and against the pure element for any added atoms. That with no reservoir has each cell at the potentials that favour it least, of those that the two crystals allow. A relaxation has settled once its forces are under 0.12 eV/Å and the next step promises under 0.03 eV, or once they are under 0.35 eV/Å and two steps have gained under 0.03 eV.", "check_against_measurements": {"summary": "This method failed its comparison with measurements on such contacts. Against published electron barriers of 13 contacts on GaN and AlN, it was 1.16 eV off (root mean square), though studies of n-type and p-type layers differ by more than that among themselves. Within one study, the difference between two contacts was 1.00 eV off, which is worse than the 0.42 eV of predicting none. AlGaN₂, BN, most compounds and interface energies are unchecked. That comparison came before the search was made to favour stoichiometric faces, and a rerun of most of its cases was still worse than predicting none. The calculated gaps of GaN and AlN are 3.15 and 5.61 eV, against a measured 3.43 (Liu et al., MRS Proceedings) and 6.02 (Physical Review B 82, 075208, 2010). So these values are this method's, and aren't known to be a real contact's.", "properties": {}}, "notes": ["on this polar face the barrier is rough, as the potential's slope in the semiconductor's middle is followed in a straight line to the face", "every interface is clean and at 0 K; the search lets the outer 3 to 4 Å of each crystal mix, which for a reactive metal can take up most or all of the contact, as that may be only 11 Å thick", "the search is short and can miss the lowest arrangement, and the barriers have no image lowering or band bending", "the k-mesh is shifted to leave out the zone's centre, so states at a band's very edge aren't sampled; a negative barrier means that the Fermi level lies in the band, and its size is rough", "VASP supplied the band edges' small steps from the k-mesh to the true extrema, and the spin–orbit shift", "in choosing the cells, any more or less N than a stoichiometric face has was priced at whichever end of the semiconductor's range of chemical potentials favours it least", "the search could add or remove outer atoms, so the element that meets the contact needn't be the one that usually ends this face"], "electron_barrier_eV": 2.79, "hole_barrier_eV": 2.82, "hse06_band_gap_eV": 5.61, "interface_energy_J_per_m2": 1.25, "interface_energy_with_no_reservoir_J_per_m2": 1.3, "values_are": "means over the cells", "cells_without_a_result": 0, "barrier_standard_error_eV": 0.19, "barrier_standard_error_is": "from the 0.27 eV by which such a contact's cells usually scatter", "chemical_potentials_against_the_elements_eV": {"Al": -1.63, "N": -1.63, "Ca": -0.35, "In": -0.7}, "cells": [{"contact_face": "(100)", "contact_strains_percent": [0.2, -6.0], "area_angstrom2": 50.1, "formula": "Al54Ca17In8N54", "electron_barrier_eV": 2.81, "hole_barrier_eV": 2.8, "interface_energy_J_per_m2": 1.14, "rough_electron_barrier_at_the_opposite_face_eV": 2.14, "k_mesh": [6, 4, 1], "largest_force_eV_per_angstrom": 0.103, "relaxation_settled": true, "thickest_mixed_layer_angstrom": 0.0, "contact_atoms": 25, "contact_atoms_over_3.6_angstrom_from_the_semiconductors": 17, "structure_from_the_learned_potential": {"lattice_angstrom": [[4.659, 2.69, 0.0], [-4.659, 8.069, 0.0], [0.639, 1.946, 37.839]], "species": ["Ca", "Ca", "Ca", "Ca", "In", "In", "Al", "Al", "Al", "Al", "Al", "Al", "N", "N", "N", "N", "N", "N", "Al", "Al", "Al", "Al", "Al", "Al", "N", "N", "N", "N", "N", "N", "Al", "Al", "Al", "Al", "Al", "Al", "N", "N", "N", "N", "N", "N", "Al", "Al", "Al", "Al", "Al", "Al", "N", "N", "N", "N", "N", "N", "Al", "Al", "Al", "Al", "Al", "Al", "N", "N", "N", "N", "N", "N", "Al", "Al", "Al", "Al", "Al", "Al", "N", "N", "N", "N", "N", "N", "Al", "Al", "Al", "Al", "Al", "Al", "N", "N", "N", "N", "N", "N", "Al", "Al", "Al", "Al", "Al", "Al", "N", "N", "N", "N", "N", "N", "Al", "Al", "Al", "Al", "Al", "Al", "N", "N", "N", "N", "N", "N", "Ca", "Ca", "Ca", "Ca", "In", "In", "Ca", "Ca", "Ca", "Ca", "In", "In", "Ca", "Ca", "Ca", "Ca", "In", "In", "Ca"], "cartesian_positions_angstrom": [[0.026, 3.555, -14.065], [-0.002, 8.983, -14.033], [1.564, 6.274, -12.904], [-3.094, 8.961, -12.849], [3.111, 3.589, -12.643], [-1.539, 6.267, -12.638], [3.144, 5.309, -10.264], [-0.079, 5.384, -10.262], [-3.059, 5.447, -10.261], [1.597, 2.762, -10.257], [4.576, 2.692, -10.26], [-1.511, 7.994, -10.256], [1.554, 0.896, -9.81], [1.553, 6.276, -9.803], [0.0, 3.587, -9.691], [0.002, 8.965, -9.691], [3.108, 3.587, -9.524], [-1.551, 6.273, -9.522], [-3.106, 8.966, -7.786], [1.553, 6.276, -7.785], [-0.0, 3.587, -7.751], [0.001, 8.966, -7.75], [3.107, 3.587, -7.665], [-1.552, 6.275, -7.664], [-4.636, 8.064, -7.181], [1.538, 2.672, -7.182], [-1.56, 2.711, -7.181], [-1.56, 8.091, -7.182], [0.023, 5.374, -7.18], [1.539, 8.052, -7.18], [1.546, 8.061, -5.26], [-1.556, 8.08, -5.26], [3.104, 5.39, -5.26], [0.013, 5.376, -5.259], [0.012, -0.003, -5.26], [1.545, 2.681, -5.26], [-0.0, 8.965, -4.69], [1.553, 0.896, -4.682], [1.554, 6.276, -4.682], [-1.552, 6.276, -4.708], [3.106, 3.585, -4.709], [-0.0, 3.586, -4.689], [0.0, 8.966, -2.781], [1.553, 0.897, -2.781], [1.553, 6.276, -2.781], [-1.553, 6.276, -2.781], [3.106, 3.586, -2.781], [0.0, 3.586, -2.781], [1.553, 8.069, -2.193], [-1.553, 8.069, -2.193], [3.106, 5.38, -2.193], [0.0, 5.38, -2.193], [0.0, 0.0, -2.193], [1.553, 2.69, -2.193], [1.553, 8.069, -0.294], [-1.553, 8.069, -0.294], [3.106, 5.38, -0.294], [0.0, 5.38, -0.294], [0.0, 0.0, -0.294], [1.553, 2.69, -0.294], [0.0, 8.966, 0.294], [1.553, 0.897, 0.294], [1.553, 6.276, 0.294], [-1.553, 6.276, 0.294], [3.106, 3.586, 0.294], [0.0, 3.586, 0.294], [0.0, 8.966, 2.193], [1.553, 0.897, 2.193], [1.553, 6.276, 2.193], [-1.553, 6.276, 2.193], [3.106, 3.586, 2.193], [0.0, 3.586, 2.193], [1.553, 8.069, 2.781], [-1.553, 8.069, 2.781], [3.106, 5.38, 2.781], [0.0, 5.38, 2.781], [0.0, 0.0, 2.781], [1.553, 2.69, 2.781], [1.553, 8.068, 4.676], [-1.55, 8.071, 4.674], [3.105, 5.378, 4.676], [-0.0, 5.379, 4.678], [0.002, 0.002, 4.677], [1.555, 2.69, 4.674], [0.001, 8.968, 5.279], [1.556, 0.899, 5.282], [1.552, 6.275, 5.278], [-1.556, 6.279, 5.274], [3.106, 3.584, 5.283], [0.001, 3.58, 5.274], [-1.563, 6.275, 7.162], [0.009, 8.972, 7.167], [-0.006, 3.577, 7.162], [1.545, 6.27, 7.171], [1.567, 0.907, 7.17], [3.11, 3.589, 7.174], [1.547, 8.066, 7.77], [-0.018, 5.368, 7.741], [-1.542, 8.074, 7.778], [0.018, 0.01, 7.775], [-1.556, 2.686, 7.773], [1.555, 2.696, 7.793], [1.55, 8.01, 9.662], [-0.056, 5.349, 9.62], [-1.496, 8.039, 9.655], [-4.602, 8.114, 9.647], [1.536, 2.75, 9.679], [-1.601, 2.705, 9.666], [-1.57, 6.27, 10.308], [1.49, 6.235, 10.26], [0.032, 9.004, 10.354], [-0.029, 3.585, 10.339], [1.596, 0.908, 10.386], [3.147, 3.592, 10.35], [-1.555, 9.879, 11.882], [-2.96, 6.822, 12.107], [-0.372, 2.235, 12.259], [0.604, 5.673, 12.356], [-2.09, 4.924, 14.631], [2.224, 2.823, 14.531], [-0.817, 8.119, 15.338], [0.888, 5.132, 16.181], [-4.438, 8.975, 15.981], [-2.481, 5.59, 17.864], [-0.925, 2.886, 18.412], [-0.86, 8.162, 18.58], [2.258, 2.754, 18.329], [0.642, 5.546, 19.962], [-3.973, 8.162, 20.007], [-0.897, 2.829, 21.867], [-2.454, 5.525, 21.586], [2.203, 2.839, 21.68], [-0.903, 8.219, 21.924]]}, "structure_relaxed_in_r2scan": {"lattice_angstrom": [[4.659, 2.69, 0.0], [-4.659, 8.069, 0.0], [0.638, 1.975, 37.839]], "species": ["Ca", "Ca", "Ca", "Ca", "In", "In", "Al", "Al", "Al", "Al", "Al", "Al", "N", "N", "N", "N", "N", "N", "Al", "Al", "Al", "Al", "Al", "Al", "N", "N", "N", "N", "N", "N", "Al", "Al", "Al", "Al", "Al", "Al", "N", "N", "N", "N", "N", "N", "Al", "Al", "Al", "Al", "Al", "Al", "N", "N", "N", "N", "N", "N", "Al", "Al", "Al", "Al", "Al", "Al", "N", "N", "N", "N", "N", "N", "Al", "Al", "Al", "Al", "Al", "Al", "N", "N", "N", "N", "N", "N", "Al", "Al", "Al", "Al", "Al", "Al", "N", "N", "N", "N", "N", "N", "Al", "Al", "Al", "Al", "Al", "Al", "N", "N", "N", "N", "N", "N", "Al", "Al", "Al", "Al", "Al", "Al", "N", "N", "N", "N", "N", "N", "Ca", "Ca", "Ca", "Ca", "In", "In", "Ca", "Ca", "Ca", "Ca", "In", "In", "Ca", "Ca", "Ca", "Ca", "In", "In", "Ca"], "cartesian_positions_angstrom": [[0.022, 3.55, -14.155], [-0.019, 9.0, -14.133], [1.55, 6.281, -12.977], [-3.103, 8.962, -12.903], [3.098, 3.598, -12.656], [-1.545, 6.266, -12.65], [3.143, 5.316, -10.292], [-0.076, 5.38, -10.29], [-3.06, 5.444, -10.285], [1.589, 2.763, -10.287], [4.577, 2.691, -10.283], [-1.511, 7.996, -10.28], [1.554, 0.897, -9.801], [1.552, 6.276, -9.79], [-0.002, 3.588, -9.688], [0.003, 8.965, -9.693], [3.104, 3.589, -9.541], [-1.55, 6.274, -9.534], [-3.105, 8.966, -7.812], [1.553, 6.276, -7.808], [-0.0, 3.587, -7.772], [0.002, 8.966, -7.773], [3.106, 3.588, -7.693], [-1.552, 6.275, -7.688], [-4.637, 8.066, -7.174], [1.54, 2.673, -7.172], [-1.56, 2.71, -7.17], [-1.559, 8.091, -7.172], [0.022, 5.375, -7.168], [1.539, 8.053, -7.169], [1.545, 8.061, -5.267], [-1.556, 8.081, -5.269], [3.103, 5.391, -5.268], [0.012, 5.377, -5.267], [0.012, -0.002, -5.27], [1.546, 2.681, -5.269], [-0.0, 8.967, -4.681], [1.553, 0.897, -4.674], [1.553, 6.276, -4.673], [-1.553, 6.277, -4.698], [3.106, 3.586, -4.698], [0.001, 3.586, -4.681], [0.0, 8.966, -2.781], [1.553, 0.897, -2.781], [1.553, 6.276, -2.781], [-1.553, 6.276, -2.781], [3.106, 3.586, -2.781], [0.0, 3.586, -2.781], [1.553, 8.069, -2.193], [-1.553, 8.069, -2.193], [3.106, 5.38, -2.193], [0.0, 5.38, -2.193], [0.0, 0.0, -2.193], [1.553, 2.69, -2.193], [1.553, 8.069, -0.294], [-1.553, 8.069, -0.294], [3.106, 5.38, -0.294], [0.0, 5.38, -0.294], [0.0, 0.0, -0.294], [1.553, 2.69, -0.294], [0.0, 8.966, 0.294], [1.553, 0.897, 0.294], [1.553, 6.276, 0.294], [-1.553, 6.276, 0.294], [3.106, 3.586, 0.294], [0.0, 3.586, 0.294], [0.0, 8.966, 2.193], [1.553, 0.897, 2.193], [1.553, 6.276, 2.193], [-1.553, 6.276, 2.193], [3.106, 3.586, 2.193], [0.0, 3.586, 2.193], [1.553, 8.069, 2.781], [-1.553, 8.069, 2.781], [3.106, 5.38, 2.781], [0.0, 5.38, 2.781], [0.0, 0.0, 2.781], [1.553, 2.69, 2.781], [1.552, 8.066, 4.684], [-1.552, 8.069, 4.682], [3.105, 5.375, 4.685], [-0.001, 5.376, 4.687], [0.003, 0.001, 4.684], [1.555, 2.689, 4.682], [0.0, 8.967, 5.268], [1.557, 0.898, 5.272], [1.553, 6.272, 5.268], [-1.556, 6.277, 5.265], [3.107, 3.581, 5.275], [0.001, 3.578, 5.266], [-1.561, 6.271, 7.168], [0.01, 8.967, 7.17], [-0.005, 3.572, 7.169], [1.546, 6.264, 7.178], [1.566, 0.903, 7.174], [3.111, 3.584, 7.182], [1.548, 8.062, 7.751], [-0.017, 5.362, 7.728], [-1.542, 8.072, 7.758], [0.018, 0.004, 7.76], [-1.556, 2.681, 7.756], [1.558, 2.69, 7.777], [1.548, 8.006, 9.66], [-0.054, 5.34, 9.625], [-1.497, 8.036, 9.652], [-4.599, 8.109, 9.652], [1.537, 2.74, 9.684], [-1.596, 2.693, 9.669], [-1.57, 6.263, 10.271], [1.494, 6.228, 10.233], [0.034, 8.997, 10.322], [-0.029, 3.574, 10.313], [1.605, 0.903, 10.346], [3.15, 3.586, 10.317], [-1.559, 9.878, 11.891], [-2.939, 6.798, 12.118], [-0.413, 2.289, 12.325], [0.621, 5.695, 12.377], [-2.08, 4.914, 14.575], [2.197, 2.886, 14.498], [-0.817, 8.152, 15.281], [0.878, 5.166, 16.141], [-4.447, 9.017, 15.905], [-2.485, 5.612, 17.811], [-0.933, 2.921, 18.309], [-0.862, 8.182, 18.522], [2.247, 2.791, 18.295], [0.638, 5.57, 19.892], [-3.983, 8.197, 19.945], [-0.907, 2.858, 21.785], [-2.47, 5.562, 21.526], [2.19, 2.872, 21.65], [-0.919, 8.259, 21.867]]}}, {"contact_face": "(101)", "contact_strains_percent": [1.2, 0.2], "area_angstrom2": 66.8, "formula": "Al72Ca17In9N72", "electron_barrier_eV": 2.76, "hole_barrier_eV": 2.84, "interface_energy_J_per_m2": 1.36, "rough_electron_barrier_at_the_opposite_face_eV": 1.95, "k_mesh": [6, 2, 1], "largest_force_eV_per_angstrom": 0.115, "relaxation_settled": true, "thickest_mixed_layer_angstrom": 0.0, "contact_atoms": 26, "contact_atoms_over_3.6_angstrom_from_the_semiconductors": 15, "structure_from_the_learned_potential": {"lattice_angstrom": [[4.659, 2.69, 0.0], [-6.212, 10.759, 0.0], [1.003, 1.758, 34.723]], "species": ["Ca", "Ca", "Ca", "Ca", "In", "In", "In", "Al", "Al", "Al", "Al", "Al", "Al", "Al", "Al", "N", "N", "N", "N", "N", "N", "N", "N", "Al", "Al", "Al", "Al", "Al", "Al", "Al", "Al", "N", "N", "N", "N", "N", "N", "N", "N", "Al", "Al", "Al", "Al", "Al", "Al", "Al", "Al", "N", "N", "N", "N", "N", "N", "N", "N", "Al", "Al", "Al", "Al", "Al", "Al", "Al", "Al", "N", "N", "N", "N", "N", "N", "N", "N", "Al", "Al", "Al", "Al", "Al", "Al", "Al", "Al", "N", "N", "N", "N", "N", "N", "N", "N", "Al", "Al", "Al", "Al", "Al", "Al", "Al", "Al", "N", "N", "N", "N", "N", "N", "N", "N", "Al", "Al", "Al", "Al", "Al", "Al", "Al", "Al", "N", "N", "N", "N", "N", "N", "N", "N", "Al", "Al", "Al", "Al", "Al", "Al", "Al", "Al", "N", "N", "N", "N", "N", "N", "N", "N", "Al", "Al", "Al", "Al", "Al", "Al", "Al", "Al", "N", "N", "N", "N", "N", "N", "N", "N", "Ca", "Ca", "Ca", "Ca", "Ca", "In", "In", "In", "Ca", "Ca", "Ca", "In", "In", "Ca", "Ca", "Ca", "Ca", "In", "Ca"], "cartesian_positions_angstrom": [[-4.662, 11.391, -13.903], [-1.224, 10.856, -13.543], [-1.693, 6.4, -12.895], [-0.026, 3.514, -13.13], [1.463, 6.291, -12.632], [3.204, 3.111, -12.866], [-3.204, 8.944, -12.43], [0.064, 5.414, -10.265], [1.627, 2.674, -10.321], [1.53, 7.999, -10.201], [-1.595, 8.135, -10.22], [4.632, 2.71, -10.323], [-3.11, 10.733, -10.258], [3.066, 5.374, -10.232], [-4.627, 8.077, -10.202], [0.015, 3.576, -9.791], [-1.557, 6.283, -9.759], [0.001, 8.962, -9.666], [-4.664, 11.646, -9.727], [-1.56, 11.662, -9.722], [1.573, 6.259, -9.523], [3.115, 3.604, -9.621], [-3.12, 8.986, -9.53], [0.01, 3.58, -7.784], [-1.556, 6.271, -7.763], [-0.004, 8.962, -7.729], [-4.662, 11.658, -7.773], [-1.562, 11.666, -7.762], [1.563, 6.268, -7.661], [3.111, 3.588, -7.728], [-3.115, 8.97, -7.663], [-0.016, 5.366, -7.196], [1.549, 2.689, -7.2], [-3.103, 5.392, -7.173], [-1.524, 2.689, -7.169], [-1.547, 8.051, -7.173], [-6.202, 10.76, -7.19], [-0.027, 10.752, -7.17], [-3.11, 10.778, -7.175], [-4.67, 8.072, -5.251], [-3.11, 10.775, -5.258], [1.553, 8.071, -5.252], [-1.548, 8.06, -5.252], [3.121, 5.374, -5.256], [-0.006, 5.368, -5.265], [0.0, -0.001, -5.267], [1.552, 2.686, -5.271], [-1.557, 11.66, -4.686], [1.545, 0.898, -4.69], [-0.001, 8.966, -4.691], [-3.105, 8.97, -4.704], [1.554, 6.268, -4.706], [-1.552, 6.267, -4.688], [3.103, 3.581, -4.696], [0.006, 3.583, -4.687], [-1.553, 11.656, -2.781], [1.553, 0.897, -2.781], [0.0, 8.966, -2.781], [-3.106, 8.966, -2.781], [1.553, 6.276, -2.781], [-1.553, 6.276, -2.781], [3.106, 3.586, -2.781], [0.0, 3.586, -2.781], [-4.659, 8.069, -2.193], [-3.106, 10.759, -2.193], [1.553, 8.069, -2.193], [-1.553, 8.069, -2.193], [3.106, 5.38, -2.193], [0.0, 5.38, -2.193], [0.0, 0.0, -2.193], [1.553, 2.69, -2.193], [-4.659, 8.069, -0.294], [-3.106, 10.759, -0.294], [1.553, 8.069, -0.294], [-1.553, 8.069, -0.294], [3.106, 5.38, -0.294], [0.0, 5.38, -0.294], [0.0, 0.0, -0.294], [1.553, 2.69, -0.294], [-1.553, 11.656, 0.294], [1.553, 0.897, 0.294], [0.0, 8.966, 0.294], [-3.106, 8.966, 0.294], [1.553, 6.276, 0.294], [-1.553, 6.276, 0.294], [3.106, 3.586, 0.294], [0.0, 3.586, 0.294], [-1.553, 11.656, 2.193], [1.553, 0.897, 2.193], [0.0, 8.966, 2.193], [-3.106, 8.966, 2.193], [1.553, 6.276, 2.193], [-1.553, 6.276, 2.193], [3.106, 3.586, 2.193], [0.0, 3.586, 2.193], [-4.659, 8.069, 2.781], [-3.106, 10.759, 2.781], [1.553, 8.069, 2.781], [-1.553, 8.069, 2.781], [3.106, 5.38, 2.781], [0.0, 5.38, 2.781], [0.0, 0.0, 2.781], [1.553, 2.69, 2.781], [-4.66, 8.069, 4.676], [-3.11, 10.759, 4.671], [1.561, 8.065, 4.674], [-1.556, 8.066, 4.671], [3.107, 5.381, 4.683], [0.002, 5.379, 4.678], [-0.002, 0.006, 4.675], [1.552, 2.693, 4.681], [-1.56, 11.66, 5.258], [1.551, 0.9, 5.28], [0.003, 8.954, 5.254], [-3.105, 8.966, 5.271], [1.551, 6.274, 5.289], [-1.548, 6.274, 5.281], [3.104, 3.588, 5.29], [-0.001, 3.588, 5.294], [-0.006, 8.95, 7.137], [-1.567, 11.662, 7.139], [-3.114, 8.966, 7.158], [-1.544, 6.272, 7.167], [1.554, 6.28, 7.181], [1.555, 0.91, 7.174], [3.111, 3.589, 7.187], [0.002, 3.586, 7.194], [-0.023, 10.744, 7.696], [-3.101, 5.391, 7.769], [-1.558, 8.061, 7.758], [-3.109, 10.764, 7.763], [-6.198, 10.754, 7.775], [3.098, 5.381, 7.8], [0.007, 5.381, 7.806], [1.558, 2.7, 7.808], [-0.062, 10.719, 9.549], [-3.098, 5.45, 9.644], [-1.611, 8.093, 9.643], [-3.111, 10.714, 9.656], [-6.154, 10.731, 9.659], [3.071, 5.36, 9.687], [0.05, 5.377, 9.699], [1.573, 2.73, 9.708], [-3.183, 8.924, 10.202], [-0.027, 8.975, 10.29], [-1.548, 11.63, 10.316], [1.55, 6.358, 10.369], [-0.038, 3.573, 10.373], [-1.517, 6.284, 10.379], [3.168, 3.557, 10.355], [1.577, 0.926, 10.368], [-0.165, 7.413, 11.973], [-1.576, 4.493, 12.042], [-3.013, 12.264, 12.074], [-0.016, 1.722, 12.074], [-4.228, 8.449, 12.19], [1.568, 4.305, 13.658], [-5.153, 10.438, 14.535], [0.206, 6.448, 14.966], [2.764, 2.084, 15.737], [-1.084, 3.423, 15.564], [-1.68, 9.644, 14.928], [-2.991, 6.554, 15.398], [1.41, 4.448, 17.633], [0.135, 1.2, 18.196], [-0.367, 7.598, 17.745], [1.457, 9.846, 19.685], [-4.372, 9.0, 17.178], [-2.006, 10.354, 19.119], [-1.461, 4.06, 19.187]]}, "structure_relaxed_in_r2scan": {"lattice_angstrom": [[4.659, 2.69, 0.0], [-6.212, 10.759, 0.0], [1.214, 1.199, 34.258]], "species": ["Ca", "Ca", "Ca", "Ca", "In", "In", "In", "Al", "Al", "Al", "Al", "Al", "Al", "Al", "Al", "N", "N", "N", "N", "N", "N", "N", "N", "Al", "Al", "Al", "Al", "Al", "Al", "Al", "Al", "N", "N", "N", "N", "N", "N", "N", "N", "Al", "Al", "Al", "Al", "Al", "Al", "Al", "Al", "N", "N", "N", "N", "N", "N", "N", "N", "Al", "Al", "Al", "Al", "Al", "Al", "Al", "Al", "N", "N", "N", "N", "N", "N", "N", "N", "Al", "Al", "Al", "Al", "Al", "Al", "Al", "Al", "N", "N", "N", "N", "N", "N", "N", "N", "Al", "Al", "Al", "Al", "Al", "Al", "Al", "Al", "N", "N", "N", "N", "N", "N", "N", "N", "Al", "Al", "Al", "Al", "Al", "Al", "Al", "Al", "N", "N", "N", "N", "N", "N", "N", "N", "Al", "Al", "Al", "Al", "Al", "Al", "Al", "Al", "N", "N", "N", "N", "N", "N", "N", "N", "Al", "Al", "Al", "Al", "Al", "Al", "Al", "Al", "N", "N", "N", "N", "N", "N", "N", "N", "Ca", "Ca", "Ca", "Ca", "Ca", "In", "In", "In", "Ca", "Ca", "Ca", "In", "In", "Ca", "Ca", "Ca", "Ca", "In", "Ca"], "cartesian_positions_angstrom": [[-4.7, 11.701, -13.243], [-1.539, 11.599, -13.186], [-1.586, 6.328, -12.777], [-0.061, 3.73, -13.67], [1.506, 6.35, -12.688], [3.118, 3.576, -12.693], [-3.117, 8.974, -12.55], [0.053, 5.359, -10.317], [1.587, 2.712, -10.311], [1.5, 8.003, -10.293], [-1.58, 8.143, -10.228], [4.615, 2.706, -10.313], [-3.125, 10.741, -10.278], [3.112, 5.369, -10.262], [-4.616, 8.084, -10.253], [0.013, 3.575, -9.697], [-1.562, 6.284, -9.791], [0.0, 8.979, -9.663], [-4.674, 11.665, -9.716], [-1.552, 11.648, -9.711], [1.567, 6.251, -9.595], [3.104, 3.595, -9.596], [-3.114, 8.986, -9.561], [0.004, 3.581, -7.775], [-1.552, 6.271, -7.81], [0.003, 8.97, -7.752], [-4.665, 11.662, -7.783], [-1.555, 11.657, -7.776], [1.56, 6.267, -7.726], [3.106, 3.588, -7.725], [-3.111, 8.973, -7.698], [-0.013, 5.377, -7.186], [1.547, 2.686, -7.168], [-3.097, 5.388, -7.184], [-1.541, 2.693, -7.152], [-1.545, 8.055, -7.18], [-6.202, 10.754, -7.176], [-0.014, 10.757, -7.16], [-3.11, 10.779, -7.169], [-4.667, 8.068, -5.261], [-3.107, 10.77, -5.266], [1.558, 8.073, -5.274], [-1.548, 8.06, -5.271], [3.111, 5.381, -5.26], [-0.007, 5.377, -5.275], [0.005, -0.002, -5.27], [1.55, 2.688, -5.267], [-1.554, 11.657, -4.678], [1.551, 0.897, -4.679], [0.001, 8.963, -4.686], [-3.104, 8.966, -4.694], [1.55, 6.277, -4.691], [-1.553, 6.274, -4.68], [3.108, 3.584, -4.686], [0.002, 3.59, -4.679], [-1.553, 11.656, -2.781], [1.553, 0.897, -2.781], [0.0, 8.966, -2.781], [-3.106, 8.966, -2.781], [1.553, 6.276, -2.781], [-1.553, 6.276, -2.781], [3.106, 3.586, -2.781], [0.0, 3.586, -2.781], [-4.659, 8.069, -2.193], [-3.106, 10.759, -2.193], [1.553, 8.069, -2.193], [-1.553, 8.069, -2.193], [3.106, 5.38, -2.193], [0.0, 5.38, -2.193], [0.0, 0.0, -2.193], [1.553, 2.69, -2.193], [-4.659, 8.069, -0.294], [-3.106, 10.759, -0.294], [1.553, 8.069, -0.294], [-1.553, 8.069, -0.294], [3.106, 5.38, -0.294], [0.0, 5.38, -0.294], [0.0, 0.0, -0.294], [1.553, 2.69, -0.294], [-1.553, 11.656, 0.294], [1.553, 0.897, 0.294], [0.0, 8.966, 0.294], [-3.106, 8.966, 0.294], [1.553, 6.276, 0.294], [-1.553, 6.276, 0.294], [3.106, 3.586, 0.294], [0.0, 3.586, 0.294], [-1.553, 11.656, 2.193], [1.553, 0.897, 2.193], [0.0, 8.966, 2.193], [-3.106, 8.966, 2.193], [1.553, 6.276, 2.193], [-1.553, 6.276, 2.193], [3.106, 3.586, 2.193], [0.0, 3.586, 2.193], [-4.659, 8.069, 2.781], [-3.106, 10.759, 2.781], [1.553, 8.069, 2.781], [-1.553, 8.069, 2.781], [3.106, 5.38, 2.781], [0.0, 5.38, 2.781], [0.0, 0.0, 2.781], [1.553, 2.69, 2.781], [-4.659, 8.067, 4.684], [-3.11, 10.759, 4.68], [1.558, 8.066, 4.681], [-1.554, 8.064, 4.68], [3.107, 5.38, 4.69], [0.004, 5.376, 4.686], [-0.001, 0.004, 4.682], [1.553, 2.694, 4.687], [-1.557, 11.658, 5.249], [1.552, 0.903, 5.266], [0.003, 8.956, 5.253], [-3.103, 8.964, 5.261], [1.553, 6.276, 5.279], [-1.547, 6.27, 5.271], [3.106, 3.588, 5.277], [-0.001, 3.587, 5.285], [-0.001, 8.948, 7.148], [-1.568, 11.657, 7.143], [-3.108, 8.961, 7.166], [-1.539, 6.272, 7.174], [1.556, 6.28, 7.186], [1.556, 0.907, 7.171], [3.11, 3.586, 7.187], [0.001, 3.587, 7.198], [-0.02, 10.742, 7.682], [-3.096, 5.392, 7.761], [-1.549, 8.06, 7.746], [-3.111, 10.759, 7.734], [-6.197, 10.754, 7.743], [3.099, 5.379, 7.776], [0.012, 5.381, 7.788], [1.555, 2.697, 7.777], [-0.063, 10.724, 9.549], [-3.093, 5.445, 9.66], [-1.598, 8.086, 9.654], [-3.117, 10.714, 9.643], [-6.157, 10.722, 9.642], [3.077, 5.36, 9.679], [0.05, 5.376, 9.7], [1.578, 2.725, 9.693], [-3.174, 8.925, 10.167], [-0.021, 8.976, 10.285], [-1.558, 11.623, 10.27], [1.559, 6.352, 10.343], [-0.034, 3.569, 10.325], [-1.507, 6.283, 10.355], [3.172, 3.554, 10.297], [1.578, 0.923, 10.316], [-0.157, 7.402, 12.039], [-1.566, 4.477, 12.081], [-2.991, 12.227, 12.096], [0.007, 1.698, 12.035], [-4.166, 8.363, 12.184], [1.63, 4.248, 13.553], [-5.128, 10.397, 14.458], [0.26, 6.31, 15.153], [2.872, 1.931, 15.837], [-0.809, 3.02, 15.274], [-1.722, 9.66, 14.83], [-2.98, 6.485, 14.87], [1.422, 4.489, 17.301], [0.082, 1.393, 18.303], [-0.654, 8.039, 17.737], [1.238, 10.146, 20.382], [-4.344, 8.937, 17.164], [-2.365, 10.892, 18.778], [-1.844, 4.753, 18.223]]}}], "notes_on_the_results": {"notes": ["the search could add or remove atoms at the chemical potentials given, as if from a reservoir, and the interface energy includes what that gained; had the two crystals been their only source, with pure elements left over, the same cells would give 1.30 J/m², or less if those elements reacted in turn"]}, "run_times": ["structure search with the learned potential PET-MAD, 2 runs (133 to 170 atoms): 541 to 673 s each on 16 vCPUs (AMD EPYC).", "r²SCAN relaxation in our DFT code, 2 runs (133 to 170 atoms): 186 to 670 s each on 16 vCPUs (Intel Xeon).", "r²SCAN single point in our DFT code (133 atoms): 407 s on 16 vCPUs (Intel Xeon).", "r²SCAN single point in our DFT code (170 atoms): 133 s on 16 vCPUs (Intel Xeon)."]}